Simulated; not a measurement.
{"formula": "Sc3ZrAl8", "space_group": "R3m", "property": "Bader charges", "method": {"name": "r²SCAN, with Bader's analysis of the density", "program": "our DFT code", "known_error": "In our tests on over 100 crystals, our DFT code's and VASP's mean charges of an element differed by 0.01 e in the median, and by about 0.3 e at most, in perchlorates, where our DFT code's match a calculation with all the electrons."}, "notes": ["Sites are numbered by element in the order of the structure's list, and are given only where an element's atoms differ by 0.05 e or more.", "A Bader charge is not an oxidation state: in a salt it's usually smaller, and in an alloy it also counts how the atoms share the space.", "Our own script averages the atoms' charges, and gives any maximum of the density on a bond between two like atoms of a non-metal or metalloid to those atoms.", "Electrons between the atoms, as in an electride, count as an atom's unless the density has a maximum there."], "values": {"mean_charges_e": {"Sc": 1.36, "Zr": 0.93, "Al": -0.63}, "charges_of_unlike_sites_e": {"Al1": -0.52, "Al2": -0.72, "Al3": -0.66, "Al4": -0.6}, "mean_basin_volumes_Å3": {"Sc": 12.7, "Zr": 18.4, "Al": 19.7}}, "structure": {"cell": {"a": 5.33, "c": 26.115}, "sites": [["Sc", "3a", 0, 0, 0], ["Sc", "3a", 0, 0, 0.1249], ["Sc", "3a", 0, 0, 0.5002], ["Zr", "3a", 0, 0, 0.6251], ["Al", "3a", 0, 0, 0.3127], ["Al", "3a", 0, 0, 0.8124], ["Al", "9b", 0.1669, 0.8331, 0.3953], ["Al", "9b", 0.1665, 0.8335, 0.8965]], "relaxed_in": "r²SCAN", "starting_structure": "a calculated one from the Alexandria database"}, "ground_state": {"method": "r²SCAN", "program": "our DFT code", "energy_above_hull_meV_per_atom": 0, "magnetic_order": "none"}, "run_times": {"this_property": ["Our DFT code, r²SCAN single point with Bader charges (12 atoms, 500 k-points): 36 s on 4 vCPUs (AMD EPYC)."]}}